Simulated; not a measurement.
{"formula": "VW2MoCr", "space_group": "P2_1/m", "property": "magnetic ground state among collinear orders", "method": {"name": "r²SCAN", "program": "dft", "known_error": "On metals of V to Ni other than oxides and halides in our tests, it told rightly whether a magnet has a net moment or is an antiferromagnet in 82 of 96, made strong magnets' net moments 14% too large on average, and gave moments to 13 of 22 that have no magnetic order. Its competing phases and elements may have used any of our builds. Put on one zero, their energies agreed within 0.13 meV per atom in nine of ten, but about one magnetic run in fifty ended in another state."}, "notes": ["The moments are spins alone, and a site's is that within a sphere whose radius is about 0.4 of its atom's shortest bond.", "A label such as W1 counts that element's sites, in the structure's order.", "The values with spin–orbit coupling rest on a further run, with no atom moved and the spins started along c. All the others leave it out.", "r²SCAN puts the magnetic metals Cr, Fe and Co too low in energy beside many of their compounds, so one that has been made can seem unstable, most of all where that element is among its competing phases.", "Plain r²SCAN's moments in the antiferromagnetic metals that we tested were about right where the measured ones are large, but 1 to 2 μB too high where those are about 2 μB or less. Plain r²SCAN also gives moments, small or large, to many metals that have no magnetic order."], "values": {"magnetic_order": "antiferromagnetic", "kind_of_order_is_decided_in_this_method": false, "net_moment_μB_per_formula_unit": 0.0, "site_moments_μB": {"V": [0.29, -0.29], "W1": [0.1, -0.1], "W2": [0.07, -0.07], "Mo": [0.11, -0.11], "Cr": [0.5, -0.5]}, "with_spin_orbit": {"sizes_of_spin_moments_μB": {"V": 0.3, "Cr": 0.52}}, "without_it_on_the_same_k_points": {"sizes_of_spin_moments_μB": {"V": 0.32, "Cr": 0.54}}}, "structure": {"cell": {"a": 5.083, "b": 4.351, "c": 6.693, "beta": 101.7}, "sites": [["V", "2e", 0.0454, 0.25, 0.3548], ["W", "2e", 0.4546, 0.25, 0.1507], ["W", "2e", 0.854, 0.25, 0.9476], ["Mo", "2e", 0.6509, 0.25, 0.5499], ["Cr", "2e", 0.2483, 0.25, 0.748]], "relaxed_in": "r²SCAN", "starting_structure": "a calculated one from the Alexandria database"}, "ground_state": {"method": "r²SCAN", "program": "dft", "energy_above_hull_meV_per_atom": 108}, "notes_on_the_results": {"notes": ["The magnetic order is undecided, since the lowest states are too close to rank with confidence. The values are for one of them. Spins are opposed in all of the Cr–V pairs at 2.62 Å and in all at 2.65 Å.", "This is the lowest state found from eight collinear starts. With the two compared states relaxed and with the full k-points, this state lies 0.8 meV per V or Cr atom below the state without moments."]}}